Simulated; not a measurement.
{"formula": "YBiNi2O6", "space_group": "R3", "property": "refractive index and optical absorption", "method": {"name": "r²SCAN+U by independent particles, moved to HSE06's gap, without excitons, local fields, phonons or spin–orbit coupling", "program": "dft", "known_error": "We have no test on magnets, and in our tests on 54 other crystals with direct gaps over 1.2 eV, it missed the refractive index measured below the gap by 3% on average."}, "notes": ["In a magnet one shift for all transitions is crude, and those within an ion's own shell, which colour many such crystals, are missing. If p, d or f levels of Bi form a band edge, spin–orbit coupling mixes them, which can brighten a weak or forbidden transition, though not one that parity forbids, and can shrink the spread between polarisations.", "The onsets share the error of HSE06's gap. In our tests on 44 magnetic insulators of 3d metals, HSE06 missed the measured gap, mostly an edge of absorption, by 0.7 eV on average, and was usually too wide.", "The remaining notes are on the crystal's structure and ground state.", "In our tests on oxides of divalent Mn or Ni, the gap in r²SCAN with a U was mostly too narrow, by up to 1.8 eV.", "r²SCAN+U can choose the wrong magnetic order, or give one to a crystal that really has none."], "values": {"refractive_index_at_long_wavelengths": 2.22, "electronic_permittivity": 4.91, "refractive_index_at_589_nm": 2.35, "refractive_index_at_589_nm_by_polarisation": {"across c": 2.39, "along c": 2.27}, "birefringence_at_long_wavelengths": 0.091, "birefringence_at_589_nm": 0.121, "abbe_number": null, "onset_of_direct_absorption_at_1_per_μm_eV": 2.6, "onset_above_band_gap_eV": 0.35, "onset_of_direct_absorption_at_10_per_μm_eV": 3.11, "direct_absorption_at_589_nm_per_μm": 0, "efficiency_of_an_ideal_solar_cell_0.5_μm_thick_by_direct_absorption_percent": 9.8}, "structure": {"cell": {"a": 5.374, "c": 14.348}, "sites": [["Y", "3a", 0, 0, 0], ["Bi", "3a", 0, 0, 0.4895], ["Ni", "3a", 0, 0, 0.2853], ["Ni", "3a", 0, 0, 0.7881], ["O", "9b", 0.0151, 0.3148, 0.8824], ["O", "9b", 0.0247, 0.6285, 0.0532]], "relaxed_in": "r²SCAN+U (U = 2.4 eV on Ni)", "starting_structure": "a calculated one from the Alexandria database"}, "ground_state": {"method": "r²SCAN+U", "program": "dft", "energy_above_hull_meV_per_atom": 28, "magnetic_order": "ferrimagnetic"}, "notes_on_the_results": {"notes": ["Every transition is moved up by 0.90 eV, which makes the least direct gap 2.38 eV, as in HSE06. The band gap in HSE06 is 2.25 eV, and without phonons nothing is absorbed between the two.", "The transition across r²SCAN+U's least direct gap, at Γ, is weak: its Kane energy 2|p|²/m is 0.14 eV, as a mean over polarisations (0.21 across c and 0.00 along c). That is summed over the 2 transitions within about 0.03 eV of the lowest. The first transition at that point whose mean Kane energy is 1 eV or more lies 0.80 eV higher.", "Some polarisation reaches 1 per μm at 2.56 eV, and at 2.69 eV all of them do, a spread of 0.13 eV. By axis, it is first reached at 2.56 eV across c and 2.69 eV along c.", "Up to 9 eV, the mean ε₂, smoothed, has peaks of 3.1 at 3.9 eV, 4.2 at 5.3 eV and 4.4 at 8.3 eV.", "The mean index rises by 0.1680 from 656 to 486 nm, for an Abbe number of 8.1, which doesn't count, since the crystal absorbs at or near those wavelengths.", "Sunlight (AM1.5G) offers 9.8 mA/cm² above the band gap of 2.25 eV, of which a film 500 nm thick on a mirror, with no reflection at its front, absorbs 5.5 by direct transitions. With only the radiative loss of a perfect absorber with that gap, a film's efficiency would be 9.8%.", "The remaining notes are on the crystal's structure and ground state.", "Its opposed Ni moments are equal, as in an antiferromagnet, and it counts as ferrimagnetic only because no symmetry relates their sites."]}, "run_times": {"this_property": ["HSE06 single point (10 atoms, 4×4×4 k-mesh, spin-polarised): 26 s on 16 vCPUs (AMD EPYC).", "r²SCAN+U single point with independent-particle optics, 2 runs (10 atoms, 7×7×7 k-mesh, spin-polarised): 2.2 min (1 k-point for the optics, 29 empty bands) and 32 min (43 empty bands) on 4 vCPUs (AMD EPYC).", "Together these used 2.4 vCPU-hours."]}}